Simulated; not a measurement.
{"formula": "Sr2MgRh4Ge3", "space_group": "P-4m2", "property": "electric field gradients and quadrupole couplings", "method": {"name": "r²SCAN", "program": "dft", "known_error": "In our tests on 74 crystals, 83 quadrupole couplings of various elements lay typically 10% from the measured ones, and within 25% four times in five, though small ones can be far off."}, "notes": ["The gradients are for atoms at rest. Vzz is the tensor's principal value of largest size. A coupling is the size of eQVzz/h, for the isotope's tabulated quadrupole moment Q (Stone, IAEA, INDC(NDS)-0833, 2021). A site's number counts its element's sites in the structure's order."], "caution": "Some of these results are doubtful; see the notes after them.", "structure": {"cell": {"a": 4.239, "c": 10.539}, "sites": [["Sr", "2g", 0, 0.5, 0.2539], ["Mg", "1a", 0, 0, 0], ["Rh", "1c", 0.5, 0.5, 0.5], ["Rh", "1d", 0, 0, 0.5], ["Rh", "2g", 0, 0.5, 0.8619], ["Ge", "1b", 0.5, 0.5, 0], ["Ge", "2g", 0, 0.5, 0.6214]], "relaxed_in": "r²SCAN", "starting_structure": "a calculated one from the Alexandria database"}, "values": {"sites": {"Sr": {"Vzz_1e21_V_per_m2": 1.71, "asymmetry": 0.69, "isotope": "87Sr", "quadrupole_coupling_size_MHz": 12.6, "highest_NQR_line_MHz": 2.02}, "Mg": {"Vzz_1e21_V_per_m2": 0.47, "asymmetry": 0.0, "Vzz_axis": "along c", "isotope": "25Mg", "quadrupole_coupling_size_MHz": 2.28, "highest_NQR_line_MHz": 0.685}, "Rh1": {"Vzz_1e21_V_per_m2": 2.91, "asymmetry": 0.0}, "Rh2": {"Vzz_1e21_V_per_m2": 3.12, "asymmetry": 0.0}, "Rh3": {"Vzz_1e21_V_per_m2": 6.03, "asymmetry": 0.82}, "Ge1": {"Vzz_1e21_V_per_m2": -2.56, "asymmetry": 0.0, "isotope": "73Ge", "quadrupole_coupling_size_MHz": 12.1, "highest_NQR_line_MHz": 2.02}, "Ge2": {"Vzz_1e21_V_per_m2": -4.52, "asymmetry": 0.05, "isotope": "73Ge", "quadrupole_coupling_size_MHz": 21.4, "highest_NQR_line_MHz": 3.57}}}, "ground_state": {"method": "r²SCAN", "program": "dft", "energy_above_hull_meV_per_atom": 17, "magnetic_order": "none"}, "notes_on_the_results": {"notes": ["At Sr, Rh1, Rh2, Rh3, Ge1 and Ge2, a coarser mesh of k-points may change the gradient by up to a quarter, or by 0.04 × 10²¹ V/m² where it is small.", "Where the asymmetry is near 1, Vzz's sign and axis say little."]}, "run_times": {"this_property": ["r²SCAN single point with electric field gradients (10 atoms, 2,250 k-points): 30 s on 16 vCPUs (AMD EPYC).", "r²SCAN single point with electric field gradients (10 atoms, 968 k-points): 56 s on 4 vCPUs (AMD EPYC).", "Together these used 12 vCPU-minutes."]}}